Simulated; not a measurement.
{"fragment": "W(OH)F4", "formula": "WHOF4", "face": "tetragonal WSi₂(112)", "about": "Part of a network of reactions for the thermal atomic layer deposition of WSi2 on itself. The slab was cut from the crystal at rev-vdW-DF2's lattice (a = 3.226, c = 7.858 Å), and is 8.4 Å thick, with its lowest 57% of atoms held and Si outermost. In rev-vdW-DF2 it had the lowest surface energy of 19 endings of 9 low-index faces that aren't polar, each in its smallest cell, at chemical potentials midway between those of the film's equilibria with its two neighbouring solids. In rev-vdW-DF2's tests of this slab with Cl, CO and an adatom, a finer k-mesh than the energies' moved an energy of adsorption by up to 0.005 eV (0.3%), a wider cell (where the site was the same) by 0.04 eV (2.4%), and more held layers by 0.09 eV (5.5%), where the percentages are of those energies' mean size. Its outer atoms shift off their symmetric places, in patterns that lie within 0.02 eV a cell of one another. The film is taken to be this form of the crystal, though it may grow in another, or be amorphous.", "method": "Plane-wave PAW DFT. rev-vdW-DF2 made the structures and vibrations, from starts that learned potentials proposed, and r²SCAN+rVV10, optB88-vdW and RPBE are single points on those structures. optB88-vdW is close kin to rev-vdW-DF2, so their agreement shows little, and RPBE has no dispersion, so it binds large fragments too weakly. A star marks what is adsorbed. Each fragment is alone in its cell on a clean face, where a film that grows is crowded and rough. Energies are electronic, with no zero-point energy unless they say so. The slab is W24Si60, with its lowest 48 atoms held, in a cell of 1.24 nm² by 25 Å, with a dipole correction. Its k-mesh is 2×2 shifted for structures and 3×3 for energies, which are extrapolated from a Gaussian smearing of 0.2 eV. Each energy had a search for lower electronic states. rev-vdW-DF2's also tested for a magnet, and the other methods have spin only where it found one. Free molecules and solids were relaxed in rev-vdW-DF2 too, in cells and meshes of their own, and each method has one cutoff for them and the slab. Atoms count as bonded within 1.22 times the sum of their covalent radii plus 0.1 Å, and hollows of different stacking aren't told apart. Wavenumbers are with the slab held still, so by the reduced mass the stretch of a bond to one of its atoms is too low, by up to about half where that atom is much the lighter.", "search": "The learned potential PET-MAD relaxed 112 starts, which were made by docking it at random sites. It then tried 96 changes to the lowest. Another learned potential relaxed 144 more starts. DFT relaxed 5 of the proposed structures.", "known_errors": ["Against 9 binding energies of H, O and small molecules on Ru, Rh and Ir, derived from measurements, the mean absolute error was 0.33 eV (29% of the mean size) in rev-vdW-DF2, 0.49 (43%) in r²SCAN+rVV10, 0.33 (29%) in optB88-vdW and 0.29 (25%) in RPBE. In rev-vdW-DF2, all of them were too strong. RPBE's error is mostly that of NH₃ and two alkanes, which it binds too weakly or not at all. In rev-vdW-DF2, 7 differences between them of over 0.2 eV (0.61 on average) were 25% off, and 100% had the right sign. So rev-vdW-DF2 missed our pass mark (0.2 eV and 25%, with differences under 50% off and 85% right in sign). Trends between faces are barely tested. No measured case had a halogen, a precursor or a large ligand, or was on Mo or a compound.", "In all 26 whole reactions that were checked against tabulated enthalpies (of metal halides, carbonyls and RuO₄), all four methods put the way from the gaseous precursor to the film too far uphill, by a mean 1.6 to 1.9 eV a molecule (47% to 57% of the mean size). Their spread doesn't show this error, and how it's shared among the steps is unknown.", "A random 75 early fragments were searched again, about three times as hard and from another seed. In rev-vdW-DF2 that found a state over 0.1 eV lower (3% of a mean formation energy) in 6 of them, by at most 0.8 eV. The larger ones among them had had about 50 to 65 starts on PET-MAD, where later ones have 112."], "first_starts_that_became_something_else_on_PET-MAD": {"W(OH)F3* + F*": 41, "W(OH)F2* + 2 F*": 7, "W(OH)F* + 3 F*": 2, "WF2* + OH* + 2 F*": 1}, "formation_energy_eV": {"reaction": "W(solid) + 4 HF(g) + H2O(g) → W(OH)F4* + 2.5 H2(g)", "rev-vdW-DF2": -3.44, "r²SCAN+rVV10": -3.93, "optB88-vdW": -3.91, "RPBE": -2.17, "range": "1.76 eV, 52% of their mean size (0.49 eV without RPBE)", "signs": "agree"}, "in_rev-vdW-DF2": {"bonded": "W to 2 Si and 1 W; F to 1 Si; O to 1 Si", "bonds_to_the_slab_Å": {"W1–Si(s)": [2.54, 3.18], "W1–W(s)": [2.87], "F5–Si(s)": [1.81], "O6–Si(s)": [1.75]}, "own_bonds_Å": {"W1–F2": 1.86, "W1–F3": 1.88, "W1–F4": 1.94, "W1–F5": 2.16, "W1–O6": 2.2, "O6–H7": 0.98}, "bader_charge_e": -1.23, "bader_charges_e": {"W1": 2.18, "F2": -0.6, "F3": -0.61, "F4": -0.63, "F5": -0.83, "O6": -1.35, "H7": 0.6}, "work_function_eV": {"clean": 4.63, "with_it": 5.1}, "d_band_centre_of_the_bonded_atoms_when_clean_eV": -0.31, "largest_move_of_a_slab_atom_Å": 0.25, "poses_and_their_eV_above_it_on_the_structures_mesh": [["W to 2 Si and 1 W; F to 1 Si; O to 1 Si", 0.0], ["W to 3 Si and 1 W; F to 1 Si; O to 1 Si", 0.05], ["W to 1 Si and 1 W; O to 1 Si", 0.07], ["W to 3 Si and 1 W; F to 1 Si (×2); O to 1 Si", 0.36]], "structure_Å": "W1 0.00 0.00 1.69; F2 1.10 -1.37 2.31; F3 -1.82 -0.09 2.12; F4 0.21 0.76 3.46; F5 -0.67 2.04 1.40; O6 1.88 1.14 1.67; H7 1.95 1.70 2.48; W(s) 0.48 0.13 -1.13; Si(s) -0.40 2.40 -0.35; Si(s) -0.78 -1.77 0.05; Si(s) 2.34 1.57 0.03"}, "doubts": ["Some of these results are doubtful; see the notes after them."], "notes_on_the_results": {"doubts": ["In DFT 1 of its 5 starts didn't stay whole, and the lowest of those became W(OH)F2* + 2 F*, so this minimum may be a high and short-lived one, whose energy is no guide to how strongly the face binds it."]}, "run_times": ["a search for a fragment's poses with the learned potential PET-MAD (91 atoms): 820 s on 16 vCPUs (AMD EPYC).", "relaxations with a learned potential, and not DFT (91 atoms): 37 s on one shared H100.", "rev-vdW-DF2 relaxation of a slab, 6 runs (84 to 91 atoms): 26 to 742 s each on 16 vCPUs (AMD EPYC).", "rev-vdW-DF2 single point on a slab, with a search for lower electronic states, 4 runs (84 to 91 atoms): 16 to 355 s each on 16 vCPUs (AMD EPYC).", "r²SCAN+rVV10 single point on a slab, with a search for lower electronic states, 2 runs (84 to 91 atoms): 82 to 182 s each on 16 vCPUs (AMD EPYC).", "optB88-vdW single point on a slab, with a search for lower electronic states, 2 runs (84 to 91 atoms): 29 to 86 s each on 16 vCPUs (AMD EPYC).", "RPBE single point on a slab, with a search for lower electronic states, 2 runs (84 to 91 atoms): 19 to 39 s each on 16 vCPUs (AMD EPYC).", "rev-vdW-DF2 force constants of an adsorbate by finite differences in the DFT code, 2 runs (91 atoms): 316 to 398 s each on 16 vCPUs (AMD EPYC)."]}